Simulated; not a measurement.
{"formula": "Zr4Cr4Si7", "space_group": "I4/mmm", "property": "magnetic moments under pressure", "method": {"name": "r²SCAN, from cells of slightly less and more volume with the shape and atoms relaxed, at 0 K", "program": "dft", "known_error": "In our tests of r²SCAN on three strongly magnetic metals, the net moment's fall with pressure was within 12% of the measured one in two of them, but three times too small in YFe₂, and in 29 crystals whose d ln m/d ln V was 1 or more, another meta-GGA found no magnetic order in half, and typically differed by a factor of two in the rest."}, "notes": ["The remaining notes are on the crystal's structure and ground state.", "r²SCAN puts the magnetic metals Cr, Fe and Co too low in energy beside many of their compounds, so one that has been made can seem unstable, most of all where that element is among its competing phases.", "r²SCAN can give a metal moments that are too large, or that the real one lacks, and can choose the wrong order."], "values": {"log_moment_slope_with_log_volume": 2.88, "hydrostatic_bulk_modulus_GPa": 135}, "structure": {"cell": {"a": 13.378, "c": 5.129}, "sites": [["Zr", "8h", 0.3636, 0.3636, 0], ["Zr", "8i", 0.1944, 0, 0], ["Cr", "16k", 0.1479, 0.6479, 0.25], ["Si", "4e", 0, 0, 0.2494], ["Si", "8h", 0.2056, 0.2056, 0], ["Si", "8i", 0.4113, 0, 0], ["Si", "8j", 0.2115, 0.5, 0]], "relaxed_in": "r²SCAN", "starting_structure": "a calculated one from the Materials Cloud three-dimensional crystals database, as copied in the data set Massive Atomic Diversity"}, "ground_state": {"method": "r²SCAN", "program": "dft", "energy_above_hull_meV_per_atom": 26, "magnetic_order": "antiferromagnetic"}, "notes_on_the_results": {"notes": ["With 2% less and more volume (steps of 0.02 in ln V), and the shape and atoms relaxed, in the same magnetic order, the pressure changes by +2.83 and −2.58 GPa, which is a bulk modulus of 135 GPa. Each 1% of volume changes a by 0.31% and c by 0.38%.", "The integral of the spin density's size, which is 0.68 μB per atom, changes by −5.93% when squeezed and by +5.59% when stretched, so d ln m/d ln V is 2.88."]}, "run_times": {"this_property": ["r²SCAN relaxation in a fixed cell, 5 runs (60 atoms, 108 k-points, spin-polarised): from 2.7 min (2 steps) to 4.2 min (5 steps) on 16 vCPUs (AMD EPYC), summing to 18 min."]}}